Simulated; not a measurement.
{"formula": "Ca3RhC4", "space_group": "C2/m", "property": "electric field gradients and quadrupole couplings", "method": {"name": "r²SCAN", "program": "dft", "known_error": "In our tests on 74 crystals, 83 quadrupole couplings of various elements lay typically 10% from the measured ones, and within 25% four times in five, though small ones can be far off."}, "notes": ["The gradients are for atoms at rest. Vzz is the tensor's principal value of largest size. A coupling is the size of eQVzz/h, for the isotope's tabulated quadrupole moment Q (Stone, IAEA, INDC(NDS)-0833, 2021). A site's number counts its element's sites in the structure's order."], "caution": "Some of these results are doubtful; see the notes after them.", "structure": {"cell": {"a": 17.018, "b": 3.747, "c": 4.047, "beta": 96.2}, "sites": [["Ca", "2a", 0, 0, 0], ["Ca", "4i", 0.176, 0, 0.7249], ["Rh", "2d", 0, 0.5, 0.5], ["C", "4i", 0.324, 0, 0.7595], ["C", "4i", 0.3953, 0, 0.6803]], "relaxed_in": "r²SCAN", "starting_structure": "a calculated one from the Open Quantum Materials Database"}, "values": {"sites": {"Ca1": {"Vzz_1e21_V_per_m2": 7.24, "asymmetry": 0.19, "Vzz_axis": "at 79° to its shortest bond (to Rh)", "isotope": "43Ca", "quadrupole_coupling_size_MHz": 7.15, "highest_NQR_line_MHz": 1.53}, "Ca2": {"Vzz_1e21_V_per_m2": -1.6, "asymmetry": 0.58, "Vzz_axis": "at 34° to its shortest bond (to C)", "isotope": "43Ca", "quadrupole_coupling_size_MHz": 1.58, "highest_NQR_line_MHz": 0.326}, "Rh": {"Vzz_1e21_V_per_m2": -23.3, "asymmetry": 0.23}, "C1": {"Vzz_1e21_V_per_m2": -4.71, "asymmetry": 0.02}, "C2": {"Vzz_1e21_V_per_m2": -5.65, "asymmetry": 0.1}}}, "ground_state": {"method": "r²SCAN", "program": "dft", "energy_above_hull_meV_per_atom": 24, "magnetic_order": "none"}, "notes_on_the_results": {"notes": ["At Rh, C1 and C2, a coarser mesh of k-points may change the gradient by up to a quarter, or by 0.04 × 10²¹ V/m² where it is small."]}, "run_times": {"this_property": ["r²SCAN single point with electric field gradients, 2 runs (8 atoms): 13 s (1,600 k-points) and 21 s (3,264 k-points) on 16 vCPUs (AMD EPYC)."]}}